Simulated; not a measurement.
{"formula": "HfRh2IrB", "space_group": "P4/mmm", "property": "optical response and colour of a metal", "method": {"name": "r²SCAN", "program": "dft", "known_error": "In our tests on 21 metals, its reflectance near 633 nm missed the measured one by 4 percentage points in the median, but by 19 to 28 in copper, TiN and AuAl₂, and in an earlier test by 38 in VN."}, "notes": ["The spectrum is that of independent particles, without local fields or spin–orbit coupling. The free electrons' damping isn't calculated, but taken as 0.1 eV. The transitions between bands are smeared by 0.1 eV, and their lifetimes, which would smooth peaks and dips, are left out.", "A reflectance is a flat surface's at normal incidence, and the colour is that of its mirror reflection in daylight. They and ε are means over polarisations. The film is free-standing and has that mean ε, and the sunlight is AM1.5G. The sphere is far smaller than the wavelength, and a value for a range is a mean over photon energy. The dip is the lowest clear local minimum from 390 to 750 nm, and its place is only rough."], "caution": "Some of these results are doubtful; see the notes after them.", "structure": {"cell": {"a": 4.112, "c": 4.105}, "sites": [["Hf", "1a", 0, 0, 0], ["Rh", "2e", 0, 0.5, 0.5], ["Ir", "1c", 0.5, 0.5, 0], ["B", "1d", 0.5, 0.5, 0.5]], "relaxed_in": "r²SCAN", "starting_structure": "a calculated one from the Alexandria database"}, "values": {"unscreened_plasma_energy_of_free_electrons_eV": null, "polarisation_of_plasmon_and_onset": "none, as they are those of the mean ε", "lowest_plasmon_eV": null, "interband_onset_eV": null, "reflectance_percent": {"450 nm": 54, "550 nm": 42, "633 nm": 42, "650 nm": 42}, "permittivity_at_633_nm": {"ε1": 11, "ε2": 13}, "dip_in_reflectance": {"wavelength_nm": 570, "reflectance_percent": 41}, "interband_ε2": {"0.5 eV": 16, "0.75 eV": 26, "1 eV": 31, "1.25 eV": 40, "1.5 eV": 25, "2 eV": 13, "3 eV": 23, "5 eV": 12}, "colour_CIELAB": {"L*": 71, "a*": 3, "b*": -11, "C*": 11}, "sunlight_absorbed_by_an_opaque_piece_percent": 49, "daylight_through_a_10_nm_film_percent": 29, "width_of_hyperbolic_range_eV": 0.0, "absorption_of_a_small_sphere_in_water_um2_per_um3": {"400 to 700 nm": 7.0, "700 to 1350 nm": 4.2}, "mean_interband_ε2_from_800_to_2500_nm": 29}, "ground_state": {"method": "r²SCAN", "program": "dft", "energy_above_hull_meV_per_atom": 84, "magnetic_order": "none"}, "notes_on_the_results": {"notes": ["In this method it is a semimetal, whose few free carriers depend on how the Fermi level is smeared. Their plasma energy comes out about 1.0 eV (0.9 across c and 1.1 along c), which is too rough to count as a value, and the plasmon gets none either.", "Up to 8 eV, the mean ε₂ of the transitions between bands has local peaks of 40 at 1.2 eV and 27 at 2.8 eV. It is already over 1 at 0.3 eV, the lowest energy that is looked at, so no onset is given.", "At 633 nm, depending on the polarisation, it reflects 43% across c and 39% along c, a contrast of 4 points.", "Between 0.5 and 5 eV, a small sphere of it in water absorbs with its most prominent peak at 1.68 eV, where its cross-section for each volume is 7.9 μm² per μm³ and ε is 4.4 + 12i for the polarisation that absorbs most. By 5 eV that cross-section has risen further, to 45. The sphere's plasmon needs ε₁ near −3.5 and a small ε₂.", "From 7.43 eV to 7.94 eV, ε₁ is negative for one polarisation and positive for another, and that is the widest of several such stretches. But to count as hyperbolic it has to be larger in size than ε₂ in both, and no such range is 0.05 eV wide. Within that stretch it comes nearest at 7.72 eV, where ε is 1.1 + 7.6i across c and −1.3 + 8.1i along c."]}, "run_times": {"this_property": ["r²SCAN single point with independent-particle optics (5 atoms, 864 k-points, 85 bands, k·p interpolation between the k-points): 49 s on 4 vCPUs (Intel Xeon)."]}}